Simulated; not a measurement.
{"formula": "Mg6SiO8", "space_group": "Fm-3m", "property": "surface energy and band edges", "of": {"face": "(1 0 0)", "terminations": ["O, with Mg4O2 at 0.26 Å beneath it as cut", "Mg2SiO4, with O at 1.82 Å beneath it as cut"]}, "method": {"name": "r²SCAN on a slab, with HSE06 for the band edges that are marked so", "program": "dft", "known_error": "In our tests on ten faces, ionisation energies were on average 0.4 eV off in HSE06 and 0.8 in r²SCAN, and up to 1.1 and 1.7 too low (MgO), and seven faces' affinities 0.3 and 0.4 eV off on average, and up to 0.9 and 1.2; the surface energy is untested."}, "notes": ["The band edges are the crystal's own, and leave out the face's states in the gap, which either side may hold.", "The cut breaks 17.4 Mg–O (2.08 to 2.09 Å) and 2.9 Si–O (1.82 Å) bonds per nm², for the two new faces together.", "The slab's two sides differ, so its energy and stress are their means, and any pair of numbers is in the order of the terminations.", "The slab is bare and stoichiometric. A learned potential (PET-OMat) chose its cut and starting positions, from which r²SCAN relaxed it, with its middle held. A reconstruction may have been missed.", "The remaining notes are on the crystal's structure and ground state.", "The gap in r²SCAN is typically 20 to 30% too narrow, by our tests."], "caution": "Some of these results are doubtful; see the notes after them.", "structure": {"cell": {"a": 8.307}, "sites": [["Mg", "24d", 0, 0.25, 0.25], ["Si", "4a", 0, 0, 0], ["O", "8c", 0.25, 0.25, 0.25], ["O", "24e", 0.2188, 0, 0]], "relaxed_in": "r²SCAN", "starting_structure": "a calculated one from the Alexandria database", "slab": {"atoms": 75, "thickness_A": 20.8, "surface_cell": {"a": 5.87, "b": 5.87, "gamma": 90.0}}}, "values": {"mean_surface_energy_J_per_m2": 1.04, "ionisation_energy_eV": [5.83, 6.25], "electron_affinity_eV": [-0.04, 0.39], "ionisation_energy_hse06_eV": [6.53, 6.98], "electron_affinity_hse06_eV": [-0.31, 0.14], "filled_surface_states_above_valence_top_eV": 0.41, "empty_surface_states_below_conduction_bottom_eV": 1.15, "mean_tensile_surface_stress_averaged_over_directions_N_per_m": 2.7, "outer_atoms_move_out_from_slab_middle_A": [{"O": -0.02}, {"Mg": 0.06, "Si": -0.21, "O": 0.01}]}, "ground_state": {"method": "r²SCAN", "program": "dft", "energy_above_hull_meV_per_atom": 45, "magnetic_order": "none"}, "notes_on_the_results": {"notes": ["The lowest of the face's empty states lies only 1.12 eV under the lower of the two vacuum levels. If it's on that side, it may reach well outside the face.", "The face's states suggest that broken Si–O bonds are left dangling, and a face that rebonds can have a far lower energy and other band edges."]}, "run_times": {"this_property": ["The learned potential PET-OMat, first guess at the structure, which DFT may not use (15 atoms): 7 s on 4 vCPUs (Intel Xeon).", "The learned potential PET-OMat, screening and relaxations of candidate slabs (at most 128 atoms, 7 faces): 2.3 min on 16 vCPUs (Intel Xeon).", "r²SCAN single point, 2 runs (75 atoms, 16 k-points, cell with vacuum): 19 to 31 s each on 16 vCPUs (AMD EPYC).", "r²SCAN single point, 3 runs: from 12 s (15 atoms, 96 k-points) to 39 s (45 atoms, 16 k-points, cell with vacuum) on 4 vCPUs, summing to 67 s.", "r²SCAN relaxation in a fixed cell (45 atoms, 9 k-points, cell with vacuum, 4 steps): 24 s on 4 vCPUs (Intel Xeon 6975P-C).", "r²SCAN relaxation in a fixed cell (75 atoms, 9 k-points, cell with vacuum, 5 steps): 21 s on 16 vCPUs (AMD EPYC).", "r²SCAN single point with band energies (75 atoms, 16 k-points, bands at 17 k-points, cell with vacuum): 49 s on 16 vCPUs (AMD EPYC).", "r²SCAN single point with band energies (15 atoms, 4×4×4 k-mesh, bands at 1 k-point): 5 s on 4 vCPUs (AMD EPYC).", "HSE06 single point with band energies (15 atoms, 4×4×4 k-mesh, bands at 1 k-point): 15 s on 16 vCPUs (Intel Xeon).", "HSE06 single point (45 atoms, 9 k-points, cell with vacuum): 2.2 min on 16 vCPUs (AMD EPYC).", "Together these used 1.9 vCPU-hours."]}}